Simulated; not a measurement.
{"material": "amorphous SiO₂/largely crystalline HfO₂ with an oxide layer of 50% Ag and 50% Ba", "family": "dipole layers between amorphous silica and largely crystalline hafnia", "design": {"dopant": "Ag", "codopant": "Ba", "share": 50}, "added_cations_1e14_per_cm2": {"Ag": 3.63, "Ba": 3.63}, "method": "Learned potentials made this structure. NEP89 quenched the two films, and PET-MAD relaxed them, and then, with every mass set to 25 u, melted the middle of the stack at 5000 K, held it at 3200 K for 4.5 ps, cooled it to 1400 K in 9 ps and then to 100 K, and relaxed it. r²SCAN in our DFT code at 500 eV (PAW, Γ point, dipole correction) then relaxed it for up to 12 steps, towards 0.12 eV/Å. Atoms tagged 0 stayed where the potentials put them, and those tagged 2 moved as one body. The undoped stacks' and crystalline oxides' values were calculated beforehand in our DFT code, with the same PAW files. A threshold shift is the vacuum step of a blank, which is the same stack with a layer of HfO₂, less this stack's.", "check_against_measurements": {"summary": "This method missed its check against measured shifts twice. At first, against the stack with no layer, only three of La, Al, Y, Mg and Sc had the right sign, where four were asked. The blank was brought in after that, and Ti, Ta, Sr and three lanthanides were tried, the last with Y standing in for them in the melt. Differences between layers were then 0.32 V off (root mean square), where 0.25 was allowed and predicting no change gives 0.44. Against the blank, ten of the 11 shifts were too negative, and two of the three measured as positive weren't reproduced. The most negative shift was about twice the largest reported for it, and for the four new elements with negative measured shifts, differences were no better than predicting none. So the check supports a large change's direction, and not its size. Most measured doses are unknown, and two values are inferred from abstracts. The other elements, and the gap, thickness and energy, are unchecked.", "properties": {"threshold shift": {"bar": "missed, with differences between layers 0.32 V off, where 0.25 was allowed and predicting no change gives 0.44, and two of three measured positive shifts not reproduced", "least_change_taken_as_resolved": "0.75 V"}}}, "limits": "There is no silicon channel, gate metal or fixed charge, and the layer was put at the interface by hand. The potentials have no explicit long-range electrostatics. PET-MAD's energies favour large dipoles more than r²SCAN's do, so it probably exaggerates differences between layers. The slab's free faces can set its gap. The melt's height is fixed by an assumed volume for each oxide, which the added thickness mostly repeats.", "zero_of_the_shifts": "The blank only adds HfO₂ to HfO₂, which should shift nothing, yet its vacuum step lies 0.26 ± 0.05 V from that of the stack with no layer, for an unknown cause. So the zero of these shifts is unsure by about that much, and those from the blank were mostly more negative than the measured ones.", "cells": 121, "threshold_shift_V": {"mean": -1.157, "standard_error": 0.089}, "added_thickness_angstrom": {"mean": 2.486, "standard_error": 0.025}, "slab_gap_r2SCAN_plus_HSE06_opening_eV": {"mean": 3.568, "standard_error": 0.054}, "energy_per_cation_from_crystalline_oxide_eV": {"mean": -0.775, "standard_error": 0.033}, "single_cells_shifts_V": [0.86, -1.85, -1.12, -1.36, -0.28, -0.0, -0.18, -2.05, -0.29, -2.4, -0.97, -0.85, -0.64, -0.64, -2.33, -1.49, -0.38, -0.38, -1.49, -1.25, 0.18, -1.93, -2.76, -1.74, -0.54, 0.12, -1.17, -0.94, -0.04, -1.53, -1.99, -2.15, -3.15, -0.97, -1.57, -1.09, -0.25, -0.77, -2.33, -1.88, -1.63, -0.49, 1.21, -0.73, -0.3, -0.74, -2.36, -3.84, -1.16, -0.31, -3.04, -0.46, -0.06, 1.08, -0.45, 0.35, -0.62, 0.15, -2.19, 0.19, -0.98, -0.22, -2.49, -2.26, -1.47, -0.15, -0.06, 1.19, -0.08, -1.75, -2.35, -1.0, -2.42, -3.32, -1.41, -2.52, -1.2, -1.16, -0.12, -0.16, -0.91, -1.2, -0.83, -2.31, -1.0, 0.03, -2.0, -1.37, -1.11, -1.9, -1.14, -1.3, -1.65, -1.78, -2.16, -0.12, -2.06, -1.23, -0.37, -1.34, -1.64, -2.1, -2.2, -0.71, -0.98, -2.41, -3.04, -0.42, -2.21, -0.41, -0.38, -2.03, -0.34, -1.65, -0.7, -1.47, -1.71, -1.01, -1.87, -1.79, -0.27], "report": "Means over 121 cells, each ± its standard error. Learned potentials melted, quenched and relaxed them, and r²SCAN relaxed their middles further.\nLeft out: 6 because an atom of the melt reached an outer face; 1 because the gap was under 0.2 eV.\nThreshold shift from the blank: −1.16 ± 0.09 V. Single cells scatter by 0.98 V, with quartiles of −1.88, −1.14 and −0.38 V.\nThat is a dipole of −0.42 ± 0.03 D for each added cation, counted positive where the hafnia's side is positive.\nFrom the stack with no layer, the shift would be −0.90 ± 0.09 V. The check against measurements didn't settle which zero is better.\nFormal ionic charges on the same atoms, with no electronic screening, would give −1.57 ± 0.35 V from the blank.\nIn 3 of the cells, HSE06 at fixed atoms moves the shift by −0.00 ± 0.04 V. That isn't included.\nNo measured shift was compared for Ag.\nNo measured shift was compared for Ba.\nAg: effective coordination number 2.9, with Ag–O bonds of 2.25 Å. Of its oxygens, 57% also bind Si and 50% Hf. Its depths have a standard deviation of 2.1 Å.\nBa: effective coordination number 5.3, with Ba–O bonds of 2.70 Å. Of its oxygens, 52% also bind Si and 57% Hf. Its depths have a standard deviation of 2.0 Å.\nAgainst the stack with no layer, Si–O–Si bridges change by −0.6 ± 0.2 a cell, and oxygens on just one Si by +1.4 ± 0.4. Against the blank, whose HfO₂ itself opens about two bridges, they change by +1.4 ± 0.2 and −2.7 ± 0.4.\nThickness added to the stack with no layer: +2.49 ± 0.03 Å. The melt was held 2.57 Å taller, by an assumed 35.4 Å³ for each added cation with its oxygen, so this thickness mostly repeats an input.\nGap of the whole slab: 3.57 ± 0.05 eV, against 5.10 in the blank. It is r²SCAN's mean of 2.48 eV, plus the 1.09 eV that HSE06 adds in 3 of the cells.\nIn r²SCAN the highest filled state lies 49% on O, 47% on Ag, with 7% in the two unmelted outer layers. In r²SCAN the lowest empty state lies 45% on O, 38% on Ag, 7% on Hf, 5% on Si, with 13% in the two unmelted outer layers. A state's shares are as our DFT code divides it among the atoms, and another division would give other shares.\nEnergy to take in a cation from Ag₂O (space group 224, relaxed in r²SCAN in VASP) and BaO (space group 225, relaxed in r²SCAN in VASP): −0.78 ± 0.03 eV. It includes what the fast quench leaves in the glass.\nr²SCAN's root mean square force on the melted atoms was 0.27 eV/Å before it relaxed them. The largest force left in a cell has a median of 0.10 eV/Å, and is at most 2.59.", "run_times": ["melt and quench of 2 cells with the learned potential PET-MAD, 64 runs (158 atoms): 1,926 to 5,491 s each on 4 vCPUs (AMD EPYC, Intel Xeon).", "r²SCAN relaxation in our DFT code, 122 runs (158 atoms): 113 to 1,238 s each on 16 vCPUs (AMD EPYC, Intel Xeon).", "HSE06 single point in our DFT code, 3 runs (158 atoms): 436 to 869 s each on 16 vCPUs (AMD EPYC, Intel Xeon)."]}